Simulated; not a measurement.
{"formula": "LaVO2(IO3)4·H2O", "space_group": "P2_1", "property": "relaxed structure and formation energy", "method": {"name": "r²SCAN", "program": "our DFT code", "known_error": "On oxides and halides in our tests, it missed measured formation enthalpies by 0.07 eV per atom and volumes by 1% on average. Its competing phases and elements may have used any of our builds. Put on one zero, their energies agreed within 0.13 meV per atom in nine of ten, but about one magnetic run in fifty ended in another state."}, "notes": ["DFT took every step of the relaxation. No distortion of lower symmetry was looked for, except any that an order of spins or orbitals brings, so the crystal may be unstable against one.", "The values with spin–orbit coupling rest on a further run, with no atom moved. All the others leave it out. In our tests on six compounds, our DFT code and VASP differed by 0.01 eV per atom on average in the coupling's effect on the formation energy.", "The hull is built from a list of measured and predicted phases of these elements, in the same method. Most of those were relaxed by a learned potential and then loosely by DFT, which in a few left the potential's cell as it was.", "In our tests the cohesive energies of 22 transition metals missed by 0.4 eV per atom on average, and a compound carries its elements' errors in proportion.", "A label such as H1 counts that element's sites, in the structure's order.", "A real form can lie above another if it is made at high pressure or temperature. DFT can also misrank two forms, as r²SCAN puts rutile above anatase, and hcp Co above bcc.", "In our tests on thirteen oxides of pentavalent V, the gap in r²SCAN was from 13% narrower than the measured one to 30% wider, and more often wider."], "caution": "Some of these results are doubtful; see the notes after them.", "structure": {"cell": {"a": 7.294, "b": 13.856, "c": 7.17, "beta": 116.47}, "sites": [["La", "2a", 0.0759, 0.0057, 0.3894], ["V", "2a", 0.4189, 0.6667, 0.1998], ["H", "2a", 0.2842, 0.287, 0.4661], ["H", "2a", 0.1789, 0.227, 0.2561], ["I", "2a", 0.1503, 0.1449, 0.8948], ["I", "2a", 0.2553, 0.747, 0.6775], ["I", "2a", 0.2539, 0.4394, 0.1655], ["I", "2a", 0.4751, 0.9115, 0.1947], ["O", "2a", 0.0394, 0.398, 0.9328], ["O", "2a", 0.0453, 0.6623, 0.5593], ["O", "2a", 0.1068, 0.8527, 0.5598], ["O", "2a", 0.0823, 0.0283, 0.7697], ["O", "2a", 0.2505, 0.2874, 0.3174], ["O", "2a", 0.2469, 0.7533, 0.9284], ["O", "2a", 0.2614, 0.5579, 0.0399], ["O", "2a", 0.1454, 0.1147, 0.138], ["O", "2a", 0.2647, 0.6985, 0.2989], ["O", "2a", 0.2838, 0.4721, 0.6724], ["O", "2a", 0.3913, 0.9253, 0.3961], ["O", "2a", 0.3931, 0.1062, 0.6143], ["O", "2a", 0.4133, 0.2886, 0.7315], ["O", "2a", 0.4282, 0.1381, 0.0021], ["O", "2a", 0.4592, 0.3847, 0.1257]], "relaxed_in": "r²SCAN", "before_relaxation": {"source": "a measured one from the Crystallography Open Database", "space_group": "P2_1", "cell": {"a": 7.074, "b": 14.25, "c": 7.166, "beta": 116.66}, "sites": [["La", "2a", 0.0781, 0, 0.4273], ["V", "2a", 0.4192, 0.6715, 0.2047], ["H", "2a", 0.1713, 0.2925, 0.3335], ["H", "2a", 0.1803, 0.2218, 0.2045], ["I", "2a", 0.1652, 0.1286, 0.9595], ["I", "2a", 0.2467, 0.7487, 0.6835], ["I", "2a", 0.2579, 0.4464, 0.1396], ["I", "2a", 0.4678, 0.904, 0.237], ["O", "2a", 0.0468, 0.4009, 0.9027], ["O", "2a", 0.0565, 0.6572, 0.5704], ["O", "2a", 0.0727, 0.845, 0.5674], ["O", "2a", 0.0957, 0.0283, 0.789], ["O", "2a", 0.2174, 0.2777, 0.2465], ["O", "2a", 0.2294, 0.7533, 0.9322], ["O", "2a", 0.2295, 0.5673, 0.0277], ["O", "2a", 0.2382, 0.0661, 0.2], ["O", "2a", 0.2677, 0.7029, 0.311], ["O", "2a", 0.2971, 0.4732, 0.6456], ["O", "2a", 0.3943, 0.9058, 0.4487], ["O", "2a", 0.4033, 0.1006, 0.6264], ["O", "2a", 0.406, 0.2867, 0.7063], ["O", "2a", 0.4343, 0.1537, 0.0042], ["O", "2a", 0.4854, 0.4054, 0.1113]]}}, "values": {"formation_energy_eV_per_atom": -1.141, "energy_above_hull_meV_per_atom": 11, "cohesive_energy_eV_per_atom": 3.79, "band_gap_eV": 3.11, "gap_is_direct": false, "least_direct_gap_eV": 3.13, "density_g_per_cm3": 4.81, "volume_Å3_per_atom": 14.1, "magnetic_order": "none", "formation_energy_with_spin_orbit_eV_per_atom": -1.131, "band_gap_with_spin_orbit_eV": 3.1, "least_direct_gap_with_spin_orbit_eV": 3.12, "dimensions_of_bonding": 3, "is_polar": true, "nearest_neighbours_Å": {"H–O": 0.98, "V–O": 1.64, "I–O": 1.79, "La–O": 2.41}, "neighbours": {"La": "9 O at 2.41 to 3.05 Å", "V": "6 O (2 at 1.64 to 1.65 and 4 at 1.93 to 2.22 Å, the nearest two 106° apart) [VO₆ octahedron, uneven bonds, angles 77 to 106°]", "H1 and H2": "1 O at 0.98 Å, facing 1 O at 1.71 to 1.74 Å (O–H···O 156 to 163°)", "I1, I2 and I4": "3 O at 1.79 to 1.86 Å [IO₃ trigonal pyramid]", "I3": "4 O (3 at 1.80 to 1.89 and 1 at 2.38 Å) [IO₃ trigonal pyramid]", "O1, O2, O3, O10 and O11": "1 I at 1.79 to 1.81 Å and 1 La at 2.41 to 2.56 Å", "O4": "1 I at 1.81 Å and 1 La at 2.72 Å", "O5": "2 H at 0.98 Å (108° apart) and 1 I at 2.38 Å", "O6 and O14": "1 I at 1.82 to 1.83 Å and 1 V at 2.15 to 2.22 Å (I–O–V 120 to 127°)", "O7": "1 I at 1.89 Å, 1 V at 1.93 Å (I–O–V 122°) and 1 La at 3.05 Å", "O8": "1 H at 1.74 Å (bonded to another atom), 1 I at 1.81 Å and 1 La at 2.57 Å", "O9": "1 V at 1.64 Å", "O12": "1 V at 1.65 Å and 1 La at 2.56 Å", "O13": "1 H at 1.71 Å (bonded to another atom), 1 I at 1.86 Å and 1 V at 2.01 Å (I–O–V 124°)", "O15": "1 I at 1.81 Å"}, "lowest_mixture_of_other_formulas": [{"formula": "La2(I2O6)(IO3)4", "space_group": "P2_1/c", "share_of_atoms": 0.565, "formation_energy_eV_per_atom": -1.067, "structure_is_by_analogy": true}, {"formula": "HI3O8", "space_group": "P2_1/c", "share_of_atoms": 0.174, "formation_energy_eV_per_atom": -0.328, "structure_is_from": "the Materials Project"}, {"formula": "V2O5", "space_group": "P4/n", "share_of_atoms": 0.152, "formation_energy_eV_per_atom": -2.478, "structure_is_from": "our own calculations"}, {"formula": "H2O", "space_group": "Cmc2_1", "share_of_atoms": 0.109, "formation_energy_eV_per_atom": -1.045, "structure_is_from": "the Materials Project"}], "energy_above_that_mixture_meV_per_atom": 9}, "measured": ["The calculation began from the structure of COD 7026265 (Sun et al., Dalton Transactions, 2010, doi:10.1039/c0dt00305k).", "Measured: volume 14.03 Å³/atom (293 K, diffraction)."], "notes_on_the_results": {"notes": ["The crystal's relaxation moved far from the starting structure.", "Through its 9 O, La shares an edge with 1 I, and corners with 2 V and 6 I. Through its 6 O, V shares corners with 2 La and 4 I. Through their 3 O, I1, I2 and I4 each share corners with 2 La and 1 V. Through its 4 O, I3 shares an edge with 1 La, and a corner with 1 V.", "Started from a learned potential's guess instead, DFT ends with 12 of the 46 atoms over 0.15 Å from the places that are given, by up to 1.16 Å for H. That is 92 meV higher for all 46 atoms together.", "The formation energy is relative to double hcp La, bcc V, H₂ molecules, solid I₂ and O₂ molecules.", "The crystal lies 11 meV per atom above another structure of this formula, one from the Materials Project in space group P2_1 too but with its atoms arranged differently. That structure has a formation energy of −1.153 eV per atom and 14.1 Å³ per atom, and is listed with 46 atoms in its primitive cell. On its own mesh of k-points, that structure's gap is 3.2 eV in r²SCAN.", "The V₂O₅ in the mixture lies 12 meV per atom below a measured form, which is in space group Pmmn (COD 2020756).", "No moments survive from a start with parallel spins.", "The band gap is indirect, from the zone-boundary point k = (0.5, 0, −0.5) to the zone-boundary point k = (0.5, 0, 0). The least direct gap lies at the zone-boundary point k = (0.5, 0, −0.5). Here k is in the reciprocal axes of the conventional cell."]}, "run_times": {"relaxation_and_ground_state": ["The learned potential PET-OMat, first guess at the structure, which DFT may not use (46 atoms): 27 s on 4 vCPUs (AMD EPYC).", "Our DFT code, r²SCAN single point, 4 runs (46 atoms): from 25 s (60 k-points) to 42 s (18 k-points, spin-polarised) on 16 vCPUs (AMD EPYC), summing to 2.1 min.", "Our DFT code, r²SCAN single point (46 atoms, 12 k-points): 30 s on 4 vCPUs (AMD EPYC).", "Our DFT code, r²SCAN relaxation, 3 runs (46 atoms): from 38 s (18 k-points, 12 steps) to 45 s (18 k-points, 10 steps) on 16 vCPUs (AMD EPYC), summing to 2.1 min.", "Our DFT code, r²SCAN single point with band energies, 2 runs (46 atoms, 18 k-points): 22 s (bands at 15 k-points) and 48 s (bands at 74 k-points) on 16 vCPUs (AMD EPYC).", "Our DFT code, r²SCAN+SOC single point with band energies (46 atoms, 12 k-points, bands at 13 k-points): 73 s on 16 vCPUs (AMD EPYC).", "Together these used 1.8 vCPU-hours."]}}